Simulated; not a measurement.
{"formula": "Cu2MoSe4", "space_group": "P-42m", "property": "point defect", "of": {"defect": "Mn on Cu's site"}, "method": {"name": "HSE06 supercell at one k-point, with the atoms held where r²SCAN+rVV10 left them after a search in PBEsol, and corrected for its size", "program": "VASP 6.6.1, with our DFT code for the band gap and the permittivities, and pydefect 0.10.1 for the correction", "known_error": "Twelve levels of V to Ni in five semiconductors, none an oxide or halide, lay 0.2 eV too near the valence band on average and up to 0.75."}, "notes": ["Charges from +4 to −2 were calculated, in a supercell of 56 atoms whose images lie 11.0 Å apart. There, at one mean-value k-point, away from Γ, VASP relaxed 40 defect structures with PBEsol, and then, with r²SCAN+rVV10, the best at each charge that the defect held. A relaxation stops, often at its first step in the second functional, once it is predicted to gain under 4 meV more in the first or 8 meV in the second, and that gain is counted. One that runs out of steps may have up to 50 meV left. The size correction (after Kumagai and Oba) uses a static permittivity of 6.4 to 8.6 by axis.", "VASP then ran HSE06 on four of the defect's structures and on the perfect cell, with the atoms held. Those are the states that were stable in r²SCAN or might become so, with any other spin that lay lowest in PBEsol but that neither of the two could hold, and the hybrid hasn't tested any other charge. The valence-band top is the perfect cell's highest level, moved by r²SCAN's step from its k-point to the true top, and the gap of 1.4 eV is HSE06's by our DFT code.", "Where Mn has a partly filled d or f shell, its levels are less sure, since its structures and spins come from semilocal functionals, and a hybrid too can misplace such a shell.", "Only the nearest neighbours are listed, so longer bonds may be left out.", "The remaining notes are on the crystal's structure and ground state.", "r²SCAN+rVV10 puts Cu's and Ag's filled d levels too high, so such a compound's gap is typically 0.6 to 1.1 eV too narrow, and can close."], "structure": {"cell": {"a": 5.497, "c": 5.48}, "sites": [["Cu", "2e", 0.5, 0, 0], ["Mo", "1a", 0, 0, 0], ["Se", "4n", 0.2441, 0.2441, 0.2566]], "relaxed_in": "r²SCAN+rVV10", "starting_structure": "a calculated one from the Alexandria database"}, "values": {"host_band_gap_eV": 1.35, "stable_charges": [1, 0, -1], "transition_levels": [{"charges": "+1/0", "above_valence_band_eV": 0.29, "below_conduction_band_eV": 1.06}, {"charges": "0/-1", "above_valence_band_eV": 1.15, "below_conduction_band_eV": 0.2}]}, "ground_state": {"method": "r²SCAN+rVV10", "program": "our DFT code", "energy_above_hull_meV_per_atom": 45, "magnetic_order": "none"}, "notes_on_the_results": {"notes": ["As the Fermi level rises through the gap, the defect's charge goes from +1 to 0, then −1. (+1/0) lies 0.29 eV above the valence-band top and 1.06 eV below the conduction-band bottom. (0/−1) lies 1.15 eV above the valence-band top and 0.20 eV below the conduction-band bottom.", "Counting from the valence-band top, the study from r²SCAN+rVV10's energies, in the same gap, has (+1/0) at 0.18 eV; (0/−1) at 1.14 eV.", "At a charge of +1, with five unpaired electrons and 92% of the atoms' spin on one Mn, it has 4 Se at 2.49 Å and 2 Mo at 2.86 Å, where Cu had 4 Se at 2.40 Å and 2 Mo at 2.75 Å. At a charge of 0, with four unpaired electrons and 87% of the atoms' spin on one Mn, it has 4 Se at 2.46 Å and 2 Mo at 2.78 Å, where Cu had 4 Se at 2.40 Å and 2 Mo at 2.75 Å. At a charge of −1, with three unpaired electrons and 76% of the atoms' spin on one Mn, it has 4 Se at 2.43 Å and 2 Mo at 2.75 Å, where Cu had 4 Se at 2.40 Å and 2 Mo at 2.75 Å.", "In HSE06 some of the charge is in a band at a charge of −2, so that state is left out.", "The remaining notes are on the crystal's structure and ground state.", "Another structure of this formula, one built by analogy with a form of Cu₂WSe₄, in space group I-42m, lies 8 meV per atom below the crystal."]}, "run_times": {"this_property": ["Our DFT code, r²SCAN single point, 2 runs (7 atoms): 7 s (54 k-points) and 14 s (250 k-points) on 4 vCPUs (AMD EPYC).", "Our DFT code, r²SCAN single point with band energies, 4 runs (7 atoms): from 11 s (108 k-points, bands at 4 k-points) to 22 s (128 k-points, bands at 99 k-points) on 4 vCPUs, summing to 61 s.", "Our DFT code, HSE06 single point with band energies (7 atoms, 5×5×5 k-mesh, bands at 6 k-points): 60 s on 16 vCPUs (AMD EPYC).", "Our DFT code, r²SCAN DFPT Γ-point phonons, permittivity and Born charges with their ground state (7 atoms, 128 k-points, further k-points of its own for the field's response): 34 s on 16 vCPUs (AMD EPYC).", "pydefect, finite-size charge corrections, 43 runs: 2 to 4 s each on 4 vCPUs, summing to 1.7 min.", "Its runs, timed or not, include those on the perfect crystal, and the semilocal search for the defect's structures."]}}